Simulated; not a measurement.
{"formula": "Tl", "space_group": "P6_3/mmc", "property": "optical response and colour of a metal", "method": {"name": "r²SCAN", "program": "dft", "known_error": "In our tests on 21 metals, its reflectance near 633 nm missed the measured one by 4 percentage points in the median, but by 19 to 28 in copper, TiN and AuAl₂, and in an earlier test by 38 in VN."}, "notes": ["The spectrum is that of independent particles, without local fields or spin–orbit coupling. The free electrons' damping isn't calculated, but taken as 0.1 eV. The transitions between bands are smeared by 0.1 eV, and their lifetimes, which would smooth peaks and dips, are left out.", "A reflectance is a flat surface's at normal incidence, and the colour is that of its mirror reflection in daylight. They and ε are means over polarisations. The film is free-standing and has that mean ε, and the sunlight is AM1.5G. The sphere is far smaller than the wavelength, and a value for a range is a mean over photon energy.", "The lowest plasmon is taken as the first energy at which ε₁ rises through zero with an ε₂ under 2, or under 5 if that zero is sharp. The strongest peak of energy loss can lie far higher. Over 8 eV ε₁ often grazes zero, so the plasmon can be many eV wide, and another zero could have counted. Its energy hasn't been tested against measurement."], "caution": "The crystal's structure or ground state is in some doubt; see the notes after the results.", "structure": {"cell": {"a": 3.54, "c": 5.548}, "sites": [["Tl", "2c", "1/3", "2/3", 0.25]], "relaxed_in": "r²SCAN", "starting_structure": "a measured one from the Crystallography Open Database"}, "values": {"unscreened_plasma_energy_of_free_electrons_eV": 7.53, "least_unscreened_plasma_energy_over_polarisations_eV": 7.0, "polarisation_of_plasmon_and_onset": "along c", "lowest_plasmon_eV": 9.81, "interband_onset_eV": null, "reflectance_percent": {"450 nm": 82, "550 nm": 77, "633 nm": 78, "650 nm": 78}, "permittivity_at_633_nm": {"ε1": -24, "ε2": 22}, "interband_ε2": {"0.5 eV": 32, "0.75 eV": 32, "1 eV": 34, "1.25 eV": 33, "1.5 eV": 36, "2 eV": 20, "3 eV": 5.3, "5 eV": 3.5}, "plasmonic_quality_−ε1/ε2_at_633_nm": 1.1, "colour_CIELAB": {"L*": 91, "a*": 1, "b*": -3, "C*": 3}, "sunlight_absorbed_by_an_opaque_piece_percent": 21, "daylight_through_a_10_nm_film_percent": 17, "width_of_hyperbolic_range_eV": 0.0, "absorption_of_a_small_sphere_in_water_um2_per_um3": {"400 to 700 nm": 8.4, "700 to 1350 nm": 2.9}, "mean_interband_ε2_from_800_to_2500_nm": 33}, "ground_state": {"method": "r²SCAN", "program": "dft", "energy_above_hull_meV_per_atom": 0, "magnetic_order": "none"}, "notes_on_the_results": {"notes": ["The free electrons' plasma energy is 7.53 eV (7.0 across c and 8.5 along c). The plasmon is given for light polarised along c, where the crystal conducts best. With the transitions between bands, the lowest plasmon lies at 9.81 eV, where that polarisation's ε₁ rises through zero and ε₂, with the free electrons' part, is 0.44.", "Up to 8 eV, the mean ε₂ of the transitions between bands has local peaks of 37 at 1.5 eV and 3.7 at 4.8 eV. For light polarised along c, the ε₂ of the transitions between bands is already over 1 at 0.3 eV, the lowest energy that is looked at, so no onset is given. A clear window, in which it stays under 1 just above the plasmon, is looked for only where the plasmon lies under 5 eV.", "At 633 nm, depending on the polarisation, it reflects 79% across c and 76% along c, a contrast of 3 points.", "Between 0.5 and 5 eV, a small sphere of it in water absorbs with its most prominent peak at 4.16 eV, where its cross-section for each volume is 201 μm² per μm³ and ε is −3.5 + 2.2i for the polarisation that absorbs most. The sphere's plasmon needs ε₁ near −3.5 and a small ε₂.", "The remaining notes are on the crystal's structure and ground state.", "Its volume ends 5% larger than in the measured structure from which it began, which is beyond the usual error."]}, "run_times": {"this_property": ["r²SCAN single point with independent-particle optics (2 atoms, 1,152 k-points, 18 empty bands): 69 s on 4 vCPUs (AMD EPYC)."]}}